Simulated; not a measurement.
{"title": "H₂O breaking the last Ge–Si back bond of (*Si)GeBr₃, on Si(111), with one H on each top Si atom", "sort": "cleavage of the last back bond", "process": "chemical etching, by neutral molecules or atoms in a vacuum, with no ions, light or solvent", "equation": "(*Si)GeBr₃ + H₂O(g) → *SiH + GeBr₃(OH)(g)", "notation": "A star marks an atom that is bound to the rest of the solid, a dot a dangling bond, and (g) one molecule or atom in the gas.", "surface": "Si(111), with one H on each top Si atom. In place of one H, a further Ge atom with Br, Br and Br was bound to the surface.", "molecules": ["H₂O, water"], "series": [{"series": "A molecule breaks one of a surface atom's bonds (the proton's relay: none; the surface: Si(111), with one H on each top Si atom; the site: 1; the bond: to *Si (a back bond); the atom's end groups: Br₃; the atom's bonds to the solid: 1; the added atom: Ge)", "what_changes": "the etchant", "here": "H₂O"}, {"series": "A molecule breaks one of a surface atom's bonds (the etchant: H₂O; the proton's relay: none; the surface: Si(111), with one H on each top Si atom; the site: 1; the bond: to *Si (a back bond); the atom's bonds to the solid: 1; the added atom: Ge)", "what_changes": "the atom's end groups", "here": "Br₃"}], "method": {"slab": "The slab was cut from the bulk crystal, with 3 bilayers and an H-capped back. The lowest bilayer and its H are held. For this record DFT relaxed all but the 27 held atoms of the slab's 75 (GeSi₅₄H₁₇Br₃), in a periodic cell of 11.53 by 11.53 Å at 120° (1.15 nm²) that is 27.5 Å high. The cell's sides and the held atoms' places were set beforehand, with our DFT code, another plane-wave PAW code.", "dft": "Plane-wave PAW DFT in VASP 6.6.1, with a cutoff of 500 eV, a 2×2 mesh of k-points shifted from Γ by 0.5 and 0.5 of a step, Gaussian smearing of 0.01 eV and a dipole correction. Each gas is one molecule in a box, at the same cutoff. The PAW datasets are VASP's Br_GW, Ge_d, H_GW, O_GW_new and Si, whose projectors are applied in real space on slabs. Structures were converged on r²SCAN+rVV10's own forces, to 0.03 eV/Å unless a doubt says otherwise, by our optimiser, in which a learned potential only chooses the next point. Each energy is then a single point from a fresh start, with its total moment held at a whole number. Where a closed shell on a slab had orbitals that polarise easily, or a narrow gap, a start with opposed moments was tried too, and a triplet if that won, if the gap was narrow or, in r²SCAN+rVV10, if one atom had filled and empty levels close together. A molecule with a small gap was tried at other total moments. Other methods began from r²SCAN+rVV10's moments, and on a slab kept an open shell's total. The lowest state is given, and that search can miss a lower one. The values in HSE06-D3(BJ), rev-vdW-DF2 and RPBE are such single points on r²SCAN+rVV10's structures, and not those methods' own minima or saddles. RPBE has no dispersion term, so can put a state that dispersion binds, as it does a large adsorbed molecule, far too high. Short launches in RPBE start each run, seed its spins, and print the charges of r²SCAN+rVV10's orbitals, which they then hold still. Their energies and forces, of which VASP can warn, aren't used. HSE06's exact exchange is on VASP's coarser grid (PRECFOCK = Fast), which by an estimate puts about 1% of such cases off by 0.02 to 0.05 eV, or over 10% of a small value.", "search": "Paths were searched with the potential PET-MAD (PET-MAD-S 1.6, learned from r²SCAN without spin), with D3(BJ) added. From 1 choice of reacting atoms it relaxed 128 poses with the bonds half made, tried to climb from 19 of them to saddles, and drove the bonds from 10 other starts, and found 8 paths, repeats included. 5 of the lowest paths were then tried in DFT. The record gives one that runs downhill from the gas if there is one, and otherwise the lowest, preferring those without side reactions. Each saddle has a negative curvature in DFT, and was followed down on both sides. A lower path, or another reaction altogether, may exist. Any barrier between the gas and the path's start wasn't searched for in DFT. Beside those counts, a second search from 36 new starts, with another learned potential, offered DFT two further paths. The path that is given came from it. The lowest product was also sought by a second search, from new starts.", "clusters": "A value “on a cluster” is the slab's in HSE06-D3(BJ), plus the named method's less HSE06-D3(BJ)'s on H11Br3GeOSi4, which is cut from each structure around the reacting atoms, with H on its 9 cut bonds. A gas is its own cluster. Those runs are PySCF's, all-electron and scalar-relativistic (X2C), with density fitting and no counterpoise correction. The functionals are in x2c-TZVPPall with added diffuse functions, and the VV10 and rVV10 terms are evaluated on densities that were converged without them. Whatever the cluster leaves out, such as most of a molecule's binding by dispersion, stays the hybrid's. As a test of the cut, the change from r²SCAN+rVV10 to HSE06-D3(BJ) in the barrier differs by 0.04 eV between cluster and slab, or 2% of that value. In six steps of deposition, ωB97M-V's values on a cluster lay a mean 0.07 eV (6%) from its values on the whole slab in our DFT code, mostly binding more, and 0.19 eV (25%) for one adsorption.", "zero_point_terms": "They are harmonic, from the vibrations of 11 atoms at and around the reacting bonds, with all the others held. DFT's are from central differences of 0.03 Å, which soften the turning of an X–H, so that a free H₂'s or HF's reads up to about 200i cm⁻¹. "}, "known_errors": ["Where 17 saddles from the same search were set against experiments, mostly for small molecules on silicon and metals, r²SCAN+rVV10's energy from the gas was off by 0.38 eV on average (70% of their mean size), and too low in 16. Against seven measured activation energies of eliminations from silanes, halodisilanes and germanes in the gas, r²SCAN+rVV10 with zero-point terms was off by 0.18 eV on average (8%), and missed our mark on the changes between like reactions (0.28 eV off, or about 100% of their mean size). On those molecules ωB97M-V (7%) and CCSD(T) (5%) met our marks. The highest step of one atom's removal didn't predict the measured activation energies of eight whole etches of Si and SiO₂, and missed our mark. Three of those, all by halogens or their atoms, had a stage for which no path to a stable product was found, and the other five were off by 0.8 eV on average (about 80%). These checks, and any counts of repeated searches, are from calculations in our DFT code, another code. The quickest 26 of 28 steps that were searched afresh in both codes had the same sort of outcome, though in one a search found only a part of the path. Their r²SCAN+rVV10 barriers and other energies differed by a mean 0.018 eV (under 2%), and by at most 0.05 eV but for two reaction energies (0.13 and 0.28 eV), whose searches probably found different products. The other 2 weren't compared.", "In a random 44 steps with a whole barrier, a harder search from another seed moved that by a mean 0.04 eV (3%), and lowered no highest saddle by over 0.05 eV, but in two it found only a barrier 0.3 or 0.5 eV (5 or 48%) higher. Of eight with a partial or stray path, it lowered one by 1.05 eV (75% of those barriers' mean). Of 11 with no barrier, it gave a saddle in one. ", "Energies are electronic ones, extrapolated to no smearing, with no zero-point, thermal or entropy terms and no spin–orbit coupling. They hold for this slab and coverage, and the slab's size wasn't varied for this case."], "reacting_bonds": {"mechanism_searched": "The reacting Ge atom gains OH, and the Si atom from which it parts gains H.", "site_and_mechanism": "directly", "bonds_to_form": ["Ge72–O76", "Si46–H77"], "bonds_to_break": ["O76–H77", "Ge72–Si46"]}, "outcome": "One saddle was found on the path.", "values": [{"quantity": "barrier", "definition": "The energy of the saddle less that of the adsorbed complex. The path itself starts 0.04 eV above the latter, and no barrier between those two was calculated.", "eV": {"r²SCAN+rVV10": 2.36, "HSE06-D3(BJ)": 2.54, "rev-vdW-DF2": 2.25, "RPBE": 2.08, "ωB97M-V on a cluster": 2.68}, "agreement": "The slab's 3 methods with dispersion span 0.29 eV, or 12% of r²SCAN+rVV10's value.", "zero_point_term_to_add_eV": {"r²SCAN+rVV10": -0.09}}, {"quantity": "saddle's energy from the gas", "definition": "The energy of the saddle less that of the reactants apart. It's negative where the saddle lies below the gas's level.", "eV": {"r²SCAN+rVV10": 2.1, "HSE06-D3(BJ)": 2.3, "rev-vdW-DF2": 2.01, "RPBE": 2.12, "ωB97M-V on a cluster": 2.46}, "agreement": "The slab's 3 methods with dispersion agree on the sign, and span 0.29 eV, or 14% of r²SCAN+rVV10's value. RPBE, without dispersion, has the same sign as r²SCAN+rVV10.", "zero_point_term_to_add_eV": {"r²SCAN+rVV10": -0.05}}, {"quantity": "reverse barrier", "definition": "The energy of the saddle less that of the path's end.", "eV": {"r²SCAN+rVV10": 1.91, "HSE06-D3(BJ)": 1.87, "rev-vdW-DF2": 1.7, "RPBE": 1.99, "ωB97M-V on a cluster": 2.2}, "agreement": "The slab's 3 methods with dispersion span 0.21 eV, or 11% of r²SCAN+rVV10's value.", "zero_point_term_to_add_eV": {"r²SCAN+rVV10": -0.04}}, {"quantity": "largest rise", "definition": "Each method's own largest rise from one state to a later one, between the reactants and the products, among the states that it calculated. In r²SCAN+rVV10 it's from the adsorbed complex to the saddle.", "eV": {"r²SCAN+rVV10": 2.36, "HSE06-D3(BJ)": 2.54, "rev-vdW-DF2": 2.25, "RPBE": 2.12, "ωB97M-V on a cluster": 2.68}, "agreement": "The slab's 3 methods with dispersion span 0.29 eV, or 12% of r²SCAN+rVV10's value.", "zero_point_term_to_add_eV": {"r²SCAN+rVV10": -0.09}}, {"quantity": "adsorption energy", "definition": "The energy of the adsorbed complex less that of the reactants apart. It's negative where the gas binds, before it reacts. Only places near the reacting sites were searched.", "eV": {"r²SCAN+rVV10": -0.27, "HSE06-D3(BJ)": -0.24, "rev-vdW-DF2": -0.24, "RPBE": 0.04, "ωB97M-V on a cluster": -0.23}, "agreement": "The slab's 3 methods with dispersion agree on the sign, and span 0.03 eV, or 11% of r²SCAN+rVV10's value. RPBE, without dispersion, has the opposite sign to r²SCAN+rVV10.", "zero_point_term_to_add_eV": {"r²SCAN+rVV10": 0.05}}, {"quantity": "reaction energy", "definition": "The energy of the products apart less that of the reactants apart. It's negative where the step releases energy. The surface after was relaxed from this path's end, and may not be in its lowest form.", "eV": {"r²SCAN+rVV10": 0.52, "HSE06-D3(BJ)": 0.93, "rev-vdW-DF2": 0.67, "RPBE": -0.07, "ωB97M-V on a cluster": 0.71}, "agreement": "The slab's 3 methods with dispersion agree on the sign, and span 0.41 eV, or 79% of r²SCAN+rVV10's value. RPBE, without dispersion, has the opposite sign to r²SCAN+rVV10.", "zero_point_term_to_add_eV": {"r²SCAN+rVV10": -0.03}}, {"quantity": "reaction energy before anything leaves", "definition": "The energy of the path's end less that of the reactants apart.", "eV": {"r²SCAN+rVV10": 0.18, "HSE06-D3(BJ)": 0.43, "rev-vdW-DF2": 0.31, "RPBE": 0.12, "ωB97M-V on a cluster": 0.26}, "agreement": "The slab's 3 methods with dispersion agree on the sign, and span 0.25 eV, or 139% of r²SCAN+rVV10's value. RPBE, without dispersion, has the same sign as r²SCAN+rVV10.", "zero_point_term_to_add_eV": {"r²SCAN+rVV10": -0.01}}, {"quantity": "desorption energy of what leaves", "definition": "The energy of the products apart less that of the path's end. It includes the surface's relaxation afterwards, and no barrier to it was searched for.", "eV": {"r²SCAN+rVV10": 0.33, "HSE06-D3(BJ)": 0.5, "rev-vdW-DF2": 0.36, "RPBE": -0.19, "ωB97M-V on a cluster": 0.46}, "agreement": "The slab's 3 methods with dispersion agree on the sign, and span 0.17 eV, or 52% of r²SCAN+rVV10's value. RPBE, without dispersion, has the opposite sign to r²SCAN+rVV10.", "zero_point_term_to_add_eV": {"r²SCAN+rVV10": -0.02}}], "rate_constants": {"about": "log₁₀ of rates in s⁻¹ over one saddle at one site, by harmonic transition-state theory. Each takes its method's energies, and r²SCAN+rVV10's quantum vibrations of the atoms that the zero-point terms cover, with those under 50 cm⁻¹ raised to that. The spread is that of the methods with dispersion. It isn't the whole error, since tunnelling, other paths, anharmonic motion and the other atoms' entropy are left out. None is given where a barrier is too low for the theory, or from a molecule that the method binds by under 3kT. They haven't been checked against measurements, and aren't rates of growth or etching.", "tables": [{"of": "From the gas over the saddle. It's for a free site and an ideal gas at 1 Torr, and holds while adsorbed molecules mostly desorb again. None is given where they would mostly fill the site.", "rates": [{"celsius": 25, "log10_per_second": {"r²SCAN+rVV10": -32.0, "HSE06-D3(BJ)": -35.4, "rev-vdW-DF2": -30.5, "RPBE": -32.3, "ωB97M-V on a cluster": -38.1}, "spread_in_decades": 7.6}, {"celsius": 250, "log10_per_second": {"r²SCAN+rVV10": -17.2, "HSE06-D3(BJ)": -19.1, "rev-vdW-DF2": -16.3, "RPBE": -17.4, "ωB97M-V on a cluster": -20.7}, "spread_in_decades": 4.4}, {"celsius": 600, "log10_per_second": {"r²SCAN+rVV10": -9.1, "HSE06-D3(BJ)": -10.3, "rev-vdW-DF2": -8.6, "RPBE": -9.3, "ωB97M-V on a cluster": -11.2}, "spread_in_decades": 2.6}]}, {"of": "From the adsorbed complex over the saddle. The molecule can desorb instead, so this doesn't rank gases by how readily they react.", "rates": [{"celsius": 25, "log10_per_second": {"r²SCAN+rVV10": -26.9, "HSE06-D3(BJ)": -29.8, "rev-vdW-DF2": -24.9, "RPBE": null, "ωB97M-V on a cluster": -32.3}, "spread_in_decades": 7.4}, {"celsius": 250, "log10_per_second": {"r²SCAN+rVV10": -10.6, "HSE06-D3(BJ)": -12.3, "rev-vdW-DF2": -9.5, "RPBE": null, "ωB97M-V on a cluster": -13.7}, "spread_in_decades": 4.2}]}, {"of": "Backwards from the path's end over the saddle. The molecule can desorb instead, so this doesn't rank gases by how readily they react.", "rates": [{"celsius": 25, "log10_per_second": {"r²SCAN+rVV10": -19.0, "HSE06-D3(BJ)": -18.2, "rev-vdW-DF2": -15.3, "RPBE": null, "ωB97M-V on a cluster": -23.8}, "spread_in_decades": 8.5}, {"celsius": 250, "log10_per_second": {"r²SCAN+rVV10": -5.2, "HSE06-D3(BJ)": -4.8, "rev-vdW-DF2": -3.1, "RPBE": null, "ωB97M-V on a cluster": -8.0}, "spread_in_decades": 4.9}, {"celsius": 600, "log10_per_second": {"r²SCAN+rVV10": 2.1, "HSE06-D3(BJ)": 2.4, "rev-vdW-DF2": 3.3, "RPBE": null, "ωB97M-V on a cluster": 0.4}, "spread_in_decades": 2.9}]}]}, "notes": ["A separate search over sites and conformers found no product of this equation alone that lies more than 0.05 eV below this path's."], "states": {"about": "All of these are r²SCAN+rVV10's, unless a key names another method. An atom's number is its place in the cell, and a bonded neighbour is any atom within about 1.3 times the sum of the covalent radii, which at a saddle can be a mere contact. Energies count from the surface before the step, with any arriving gas far away. An imaginary wavenumber is from DFT's curvature along a direction that the optimiser's model gave, so its size is roughly a lower limit. Stiff vibrations are the harmonic ones above 1300 cm⁻¹, of the atoms around the reacting bonds alone. A slab's gap and edges are those of the whole thin slab at its k-points, surface states and underside included, so they aren't the material's own. Those points omit Γ, so they can overstate even the slab's gap, and serve only to compare states. Where a molecule has no bound empty level, its LUMO is a state of its box. The dipole is the whole cell's, and is positive where its positive end is on top. Bader's charges are left out where their basins were doubtful, and on a slab with covalent bonds between like atoms, where their signs can mislead. Hirshfeld's are on another scale, and are usually several times smaller. ", "in_order": [{"state": "the surface before the step", "is": "a minimum", "lengths_Å": {"Ge72–Si46": 2.42}, "bonded_neighbours_Å": {"Si46": "Si45 2.35, Si37 2.35, Si43 2.35, Ge72 2.42", "Ge72": "Br75 2.32, Br74 2.32, Br73 2.32, Si46 2.42"}, "hirshfeld_charges_e": {"Si46": 0.02, "Ge72": 0.24}, "gap_eV": {"r²SCAN+rVV10": 1.43, "HSE06-D3(BJ)": 1.85}, "band_edges_from_the_vacuum_eV": {"r²SCAN+rVV10": {"highest_filled": -5.66, "lowest_empty": -4.23}, "HSE06-D3(BJ)": {"highest_filled": -5.91, "lowest_empty": -4.06}}, "dipole_e_Å": -0.38}, {"state": "the arriving gas", "is": "a molecule of H₂O", "lengths_Å": {"O76–H77": 0.96}, "stiff_vibrations_per_cm": [1629, 3778, 3882], "bonded_neighbours_Å": {"O76": "H77 0.96, H78 0.96", "H77": "O76 0.96"}, "hirshfeld_charges_e": {"O76": -0.31, "H77": 0.15}, "homo_lumo_gap_eV": {"r²SCAN+rVV10": 7.19, "HSE06-D3(BJ)": 7.95}}, {"state": "the adsorbed complex", "is": "a minimum off the path, the lowest that was found with the gas whole, which may lie at another site", "energy_eV": -0.27, "lengths_Å": {"O76–H77": 0.97, "H77–Br73": 2.67, "O76–H71": 2.56}, "stiff_vibrations_per_cm": [1628, 3711, 3831], "bonded_neighbours_Å": {"H71": "Si54 1.48", "Br73": "Ge72 2.34", "O76": "H78 0.96, H77 0.97", "H77": "O76 0.97"}, "hirshfeld_charges_e": {"H71": -0.07, "Br73": -0.06, "O76": -0.28, "H77": 0.1}, "gap_eV": {"r²SCAN+rVV10": 1.42, "HSE06-D3(BJ)": 1.85}, "dipole_e_Å": -0.25}, {"state": "the path's start", "is": "a minimum", "energy_eV": -0.23, "lengths_Å": {"Ge72–O76": 4.3, "Si46–H77": 5.6, "O76–H77": 0.96, "Ge72–Si46": 2.45}}, {"state": "the saddle", "is": "a saddle", "energy_eV": 2.1, "lengths_Å": {"Ge72–O76": 1.94, "Si46–H77": 1.98, "O76–H77": 1.09, "Ge72–Si46": 3.53}, "angles_deg": {"H77–O76–Ge72": 93, "Si46–Ge72–O76": 60, "O76–H77–Si46": 169, "Ge72–Si46–H77": 37}, "imaginary_wavenumber_per_cm": 387, "stiff_vibrations_per_cm": [1739, 3530], "bonded_neighbours_Å": {"Si46": "Si37 2.35, Si43 2.35, Si45 2.35", "Ge72": "O76 1.94, Br74 2.29, Br73 2.29, Br75 2.30", "O76": "H78 0.98, H77 1.09, Ge72 1.94", "H77": "O76 1.09"}, "hirshfeld_charges_e": {"Si46": -0.07, "Ge72": 0.38, "O76": -0.16, "H77": 0.06}, "gap_eV": {"r²SCAN+rVV10": 0.6, "HSE06-D3(BJ)": 1.03}, "dipole_e_Å": 0.14}, {"state": "the path's end", "is": "a minimum", "energy_eV": 0.18, "lengths_Å": {"Ge72–O76": 1.75, "Si46–H77": 1.49, "O76–H77": 2.94, "Ge72–Si46": 4.48}, "stiff_vibrations_per_cm": [2190, 3655], "bonded_neighbours_Å": {"Si46": "H77 1.49, Si37 2.34, Si43 2.34, Si45 2.35", "Ge72": "O76 1.75, Br74 2.27, Br75 2.28, Br73 2.29", "O76": "H78 0.97, Ge72 1.75", "H77": "Si46 1.49"}, "hirshfeld_charges_e": {"Si46": 0.06, "Ge72": 0.4, "O76": -0.28, "H77": -0.09}, "gap_eV": {"r²SCAN+rVV10": 1.43, "HSE06-D3(BJ)": 1.85}, "dipole_e_Å": -0.11}, {"state": "the surface after the step", "is": "a minimum", "lengths_Å": {"Si46–H77": 1.5}, "stiff_vibrations_per_cm": [2145], "bonded_neighbours_Å": {"Si46": "H77 1.50, Si37 2.35, Si45 2.35, Si43 2.35", "H77": "Si46 1.50"}, "hirshfeld_charges_e": {"Si46": 0.06, "H77": -0.07}, "gap_eV": {"r²SCAN+rVV10": 1.43, "HSE06-D3(BJ)": 1.85}, "band_edges_from_the_vacuum_eV": {"r²SCAN+rVV10": {"highest_filled": -5.05, "lowest_empty": -3.62}, "HSE06-D3(BJ)": {"highest_filled": -5.27, "lowest_empty": -3.42}}, "dipole_e_Å": 0.0}, {"state": "the leaving gas", "is": "a molecule of GeHOBr₃", "lengths_Å": {"Ge72–O76": 1.75}, "stiff_vibrations_per_cm": [3773], "bonded_neighbours_Å": {"Ge72": "O76 1.75, Br75 2.26, Br73 2.28, Br74 2.28", "O76": "H78 0.97, Ge72 1.75"}, "hirshfeld_charges_e": {"Ge72": 0.39, "O76": -0.3}, "homo_lumo_gap_eV": {"r²SCAN+rVV10": 4.46, "HSE06-D3(BJ)": 5.35}}]}, "structures": {"about": "Positions in Å of the reacting groups and the atoms that hold them, with the vacuum along +z. The minima and saddles are r²SCAN+rVV10's. The slab is periodic in its plane, so two bonded atoms may be printed a cell apart.", "the path's start": "Si37 5.79 5.56 13.81; Si43 1.90 5.56 13.80; Si45 3.85 2.19 13.80; Si46 3.84 4.43 14.51; Ge72 3.85 4.42 16.96; Br73 5.65 5.51 17.92; Br74 1.99 5.44 17.94; Br75 3.87 2.31 17.93; O76 0.09 2.41 17.59; H77 0.51 1.69 18.08; H78 0.60 3.19 17.84", "the saddle": "Si37 5.75 5.53 13.83; Si43 1.96 5.54 13.77; Si45 3.86 2.26 13.76; Si46 3.84 4.44 14.65; Ge72 3.89 4.36 18.18; Br73 5.94 3.36 18.00; Br74 3.79 6.65 18.14; Br75 3.12 3.74 20.26; O76 2.42 3.55 17.20; H77 2.86 3.77 16.23; H78 2.27 2.58 17.31", "the path's end": "Si37 5.77 5.55 13.75; Si43 1.92 5.55 13.77; Si45 3.86 2.22 13.78; Si46 3.85 4.45 14.52; Ge72 2.91 3.71 18.83; Br73 4.91 2.67 18.45; Br74 3.11 5.97 18.69; Br75 2.16 3.14 20.91; O76 1.74 3.25 17.61; H77 3.88 4.47 16.01; H78 1.94 2.39 17.22"}, "run_times": ["relaxations with the learned potential PET-MAD and D3(BJ) (75 atoms): 36 s on 8 vCPUs (AMD EPYC).", "search for the step's paths with the learned potential PET-MAD and D3(BJ) (78 atoms): 2,673 s on 16 vCPUs (AMD EPYC).", "starts for a second search with the learned potential PET-MAD and D3(BJ) (78 atoms): 251 s on 8 vCPUs (AMD EPYC).", "searches for saddles and their ends with a learned potential, and not DFT (78 atoms): 132 s on one shared H100.", "single points on a second search's paths with the learned potential PET-MAD and D3(BJ) (78 atoms): 113 s on 4 vCPUs (AMD EPYC).", "search for the lowest product with the learned potential PET-MAD and D3(BJ) (78 atoms): 117 s on 16 vCPUs (AMD EPYC).", "first guesses at the step's saddles with the learned potential PET-MAD and D3(BJ) (78 atoms): 133 s on 16 vCPUs (Intel Xeon).", "relaxations with a learned potential, and not DFT (72 atoms): 4 s on one shared H100.", "checks of the proposed structures with the learned potential PET-MAD and D3(BJ) (78 atoms): 38 s on 8 vCPUs (AMD EPYC).", "single points of a molecule or a capped cluster in HSE06-D3(BJ), ωB97M-V, r²SCAN+rVV10, in a triple-zeta basis, in PySCF, 4 runs (17 to 20 atoms): 130 to 196 s each on 16 vCPUs (AMD EPYC).", "single points of a molecule or a capped cluster in HSE06-D3(BJ), ωB97M-V, r²SCAN+rVV10, in a triple-zeta basis, in PySCF, 3 runs (3 to 14 atoms): 12 to 63 s each on 8 vCPUs (AMD EPYC)."]}